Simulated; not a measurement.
{"formula": "Cu2NpSb2O4Se2", "space_group": "C2/m", "property": "effective masses", "method": {"name": "r²SCAN without spin–orbit coupling or phonons, as the bare bands' conductivity masses, averaged over each edge's carriers at 300 K", "program": "The DFT code and BoltzTraP2 26.3.1", "known_error": "We have no test on magnets or on bands as narrow as its electrons', whose masses depend strongly on the functional, and whose real carriers often hop as small polarons."}, "notes": ["A carrier's mass is the harmonic mean over directions.", "The distance to the next band is the least at one k-point, among the states within 0.1 eV of the edge.", "A density-of-states mass is that of one band with both spins which would hold as many carriers.", "The moments are held in their order, which a real crystal may have lost at 300 K. Another order, even of nearly the same energy, can halve or double a heavy mass.", "In reality an actinide's 5f bands are much changed by spin–orbit coupling and by correlation, which are left out, so the figures for any edge that is made of them are only a rough guide.", "Coordinates of k are in the reciprocal axes of the conventional cell.", "The remaining notes are on the crystal's structure and ground state.", "A partly filled 5f shell has several states in r²SCAN, and a calculation can end in one that is up to 0.1 eV per atom above the lowest, with another gap and another ranking of the magnetic orders.", "The ground state's moments on neptunium are the spins alone, without the orbital moments that spin–orbit coupling brings. The real moments on neptunium, and their order, may be quite different, or they may vanish.", "r²SCAN puts the filled 5f levels of neptunium too high and the empty ones too low, so the real gap may be much wider than r²SCAN's.", "r²SCAN can choose the wrong magnetic order, or give one to a crystal that really has none."], "caution": "Some of these results are doubtful; see the notes after them.", "structure": {"cell": {"a": 5.546, "b": 5.582, "c": 11.812, "beta": 99.49}, "sites": [["Cu", "4g", 0, 0.2727, 0], ["Np", "2c", 0, 0, 0.5], ["Sb", "4i", 0.4733, 0, 0.2801], ["O", "8j", 0.176, 0.2653, 0.3876], ["Se", "4i", 0.1842, 0, 0.8688]], "relaxed_in": "r²SCAN", "starting_structure": "a calculated one from the Alexandria database"}, "values": {"electron_mass_mₑ": 4.9, "electron_masses_by_direction_mₑ": {"along b": 3.5, "at 24° from a": 3.8, "at 7° from [101]": 16}, "electron_density_of_states_mass_mₑ": 3.8, "effective_density_of_conduction_states_at_300_K_per_cm3": 1.9e+20, "conduction_bottom_at": "near k = (0.91, 0, −0.8)", "distance_to_the_next_conduction_band_of_its_spin_eV": 0.01, "distance_to_the_conduction_bottom_of_the_other_spin_eV": 0.68, "hole_mass_mₑ": 1.6, "hole_masses_by_direction_mₑ": {"along b": 0.69, "at 6° from a": 2.6, "at 6° from the normal to the ab plane": 12}, "hole_density_of_states_mass_mₑ": 3.1, "effective_density_of_valence_states_at_300_K_per_cm3": 1.4e+20, "valence_top_at": "near k = (0.02, 0.32, −0.46)", "distance_to_the_next_valence_band_of_its_spin_eV": 0.47, "distance_to_the_valence_top_of_the_other_spin_eV": 0.01}, "ground_state": {"method": "r²SCAN", "program": "dft", "energy_above_hull_meV_per_atom": 54, "magnetic_order": "ferromagnetic", "kind_of_order_is_decided_in_this_method": false}, "notes_on_the_results": {"notes": ["The gap of these bands, 0.14 eV, is well under HSE06's, 1.31, so their edges may be other states than the real ones, or have other shapes.", "The remaining notes are on the crystal's structure and ground state.", "The magnetic order is undecided, since the lowest states are too close to rank with confidence."]}, "run_times": {"this_property": ["r²SCAN single point with band energies, 6 runs (11 atoms, 256 k-points, spin-polarised): from 49 s (bands at 82 k-points) to 1.9 min (bands at 320 k-points) on 16 vCPUs (Intel Xeon), summing to 8.0 min.", "BoltzTraP2, band interpolation and Boltzmann transport (11 atoms, 7 bands, 590 irreducible k-points): 12 s on 4 vCPUs (Intel Xeon).", "Together these used 2.2 vCPU-hours."]}}